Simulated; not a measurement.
{"formula": "CaAlPO", "space_group": "Pmc2_1", "property": "Pockels effect", "method": {"name": "r²SCAN perturbation theory for χ⁽²⁾, the Raman tensors, the Born charges and the vibrations at Γ, in a clamped cell at 0 K and at low optical frequency", "program": "The DFT code, with our own scripts for combining those by Veithen, Gonze and Ghosez's formula", "known_error": "In our tests on ten bulk crystals with gaps over 1.5 eV in r²SCAN, a main entry was typically 16% from the measured one and 0.6 to 1.3 times it, but three or four times off against films of AlN and GaN, and other entries were rougher."}, "notes": ["r is in Voigt's notation, with x, y and z along a, b and c. Symmetry gives the entries that aren't listed, and all change sign in the inverted crystal.", "Each largest value is over all polarisations of the light and directions of the field. The field's sense, which isn't given, is the one that makes r positive, and its parts' signs follow that.", "A field E changes the refractive index n by −n³rE/2.", "The remaining notes are on the crystal's structure and ground state.", "The gap in r²SCAN is typically 20 to 30% too narrow, by our tests."], "caution": "The crystal's structure or ground state is in some doubt; see the notes after the results.", "values": {"largest_r_pm_per_V": 1.29, "largest_n3r_pm_per_V": 13.6, "largest_n3r_over_the_permittivity_along_the_field_pm_per_V": 1.66, "of_the_largest_r": {"light_polarised": "along c", "field": "along c", "electrons_part_pm_per_V": 0.53, "ions_part_pm_per_V": 0.75, "clamped_permittivity_along_the_field": 8.19, "vibrations_that_give_most": [{"frequency_cm-1": 458, "part_pm_per_V": 0.66, "kinetic_energy": "59% on Al and 32% on O"}, {"frequency_cm-1": 324, "part_pm_per_V": 0.42, "kinetic_energy": "62% on P, 26% on Ca and 11% on Al"}]}, "r_pm_per_V": {"r33": 1.29, "r23": 0.62, "r13": 0.42, "r42": 0.17, "r51": 0.07}, "electrons_parts_pm_per_V": {"r33": 0.53, "r23": -0.27, "r13": -0.16, "r42": -0.26, "r51": -0.18}, "ions_parts_pm_per_V": {"r33": 0.75, "r23": 0.89, "r13": 0.58, "r42": 0.44, "r51": 0.25}, "refractive_indices_for_light_polarised": {"along a": 2.314, "along b": 2.184, "along c": 2.193}}, "structure": {"cell": {"a": 3.979, "b": 6.786, "c": 5.634}, "sites": [["Ca", "2a", 0, 0.2122, 0], ["Al", "2b", 0.5, 0.3822, 0.4027], ["P", "2a", 0, 0.2164, 0.5012], ["O", "2b", 0.5, 0.3919, 0.0744]], "relaxed_in": "r²SCAN", "starting_structure": "a calculated one from the Open Quantum Materials Database"}, "ground_state": {"method": "r²SCAN", "program": "dft", "energy_above_hull_meV_per_atom": 69, "magnetic_order": "none"}, "notes_on_the_results": {"notes": ["The electrons' response keeps r²SCAN's own gap, which is about 2.5 eV on its k-mesh, though a mesh can miss the band edges. The cell is clamped, as above its acoustic resonances, so the part that a piezoelectric strain adds is left out.", "The product n³r is largest for about the same light and field as r.", "The ratio of n³r to the clamped permittivity along the field is largest for about the same light and field as r.", "The remaining notes are on the crystal's structure and ground state.", "In a separate calculation of its elastic constants at 0 K, a strain lowered the structure's energy, so it came out mechanically unstable. These values are for it undistorted."]}, "run_times": {"this_property": ["r²SCAN DFPT Raman tensors and χ⁽²⁾ with their ground state (8 atoms, 96 k-points, 270-point k-mesh for the density and further k-points of its own for the field's response): 74 s on 16 vCPUs (Intel Xeon).", "r²SCAN DFPT Γ-point phonons, permittivity and Born charges with their ground state (8 atoms, 90 k-points, 420-point k-mesh for the density and further k-points of its own for the field's response): 27 s on 16 vCPUs (Intel Xeon).", "Together these used 27 vCPU-minutes."]}}